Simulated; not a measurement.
{"formula": "Ag7AlF12", "space_group": "P-1", "property": "Bader charges", "method": {"name": "r²SCAN, with Bader's analysis of the density", "program": "our DFT code", "known_error": "In our tests on over 100 crystals, our DFT code's and VASP's mean charges of an element differed by 0.01 e in the median, and by about 0.3 e at most, in perchlorates, where our DFT code's match a calculation with all the electrons."}, "notes": ["Sites are numbered by element in the order of the structure's list, and are given only where an element's atoms differ by 0.05 e or more.", "A Bader charge is not an oxidation state: in a salt it's usually smaller, and in an alloy it also counts how the atoms share the space.", "Our own script averages the atoms' charges, and gives any maximum of the density on a bond between two like atoms of a non-metal or metalloid to those atoms.", "The remaining notes are on the crystal's structure and ground state.", "r²SCAN can choose the wrong magnetic order, or give one to a crystal that really has none."], "caution": "The crystal's structure or ground state is in some doubt; see the notes after the results.", "structure": {"cell": {"a": 5.931, "b": 6.914, "c": 8.075, "alpha": 105.81, "beta": 100.43, "gamma": 114.91}, "sites": [["Ag", "1a", 0, 0, 0], ["Ag", "2i", 0.2128, 0.4939, 0.8612], ["Ag", "2i", 0.2727, 0.4972, 0.3953], ["Ag", "2i", 0.4909, 0.9732, 0.7507], ["Al", "1b", 0, 0, 0.5], ["F", "2i", 0.028, 0.7476, 0.5017], ["F", "2i", 0.1639, 0.1422, 0.7472], ["F", "2i", 0.196, 0.6566, 0.1779], ["F", "2i", 0.1985, 0.8097, 0.8923], ["F", "2i", 0.3179, 0.1313, 0.4716], ["F", "2i", 0.4012, 0.3308, 0.1473]], "relaxed_in": "r²SCAN", "starting_structure": "a calculated one from the Alexandria database"}, "values": {"mean_charges_e": {"Ag": 0.92, "Al": 2.63, "F": -0.76}, "charges_of_unlike_sites_e": {"Ag1": 0.95, "Ag2": 1.14, "Ag3": 0.79, "Ag4": 0.83, "F1": -0.84, "F2": -0.81, "F3": -0.69, "F4": -0.68, "F5": -0.84, "F6": -0.69}, "mean_basin_volumes_Å3": {"Ag": 17.3, "Al": 3.0, "F": 12.3}}, "ground_state": {"method": "r²SCAN", "program": "our DFT code", "energy_above_hull_meV_per_atom": 18, "magnetic_order": "antiferromagnetic"}, "notes_on_the_results": {"notes": ["The remaining notes are on the crystal's structure and ground state.", "The crystal's relaxation began in space group R-3 with 20 atoms in the primitive cell, and didn't keep that symmetry.", "Without a U, the gap in r²SCAN of a compound with moments on an open d shell can be several times too narrow."]}, "run_times": {"this_property": ["Our DFT code, r²SCAN single point with Bader charges (40 atoms, 160 k-points, spin-polarised): 3.5 min on 16 vCPUs (AMD EPYC)."]}}